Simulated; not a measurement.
{"formula": "AgInS2", "space_group": "R-3m", "property": "dielectric response", "method": {"name": "r²SCAN perturbation theory, at 0 K", "program": "dft", "known_error": "In our tests against measurements, in r²SCAN, electronic permittivities over 5, in transition metals' compounds, were typically 16% too high (12 crystals), and static ones from 20 to 40 were 16% off (20, mostly measured at room temperature)."}, "notes": ["In our tests on crystals that have gaps under 1.5 eV and no Pb or Bi, the electronic permittivity was up to 40% off.", "The indices and the reflectance, at normal incidence, hold well below the gap and above the vibrations, and the polarisability is by Clausius and Mossotti's relation. A single permittivity is a mean over directions, and the single index and the reflectance follow from the mean electronic permittivity. The principal indices are listed lowest first, and the birefringence is their spread.", "Tensors have x along a and y in the plane of a and b, and a Born tensor is that of the atom at its site's listed position, with a row for each direction of the field.", "The listed frequencies are harmonic, at Γ and transverse, with each degenerate set given once. Stability away from Γ wasn't calculated.", "The remaining notes are on the crystal's structure and ground state.", "The measured crystal that matches it was made under high pressure, and may be only metastable at normal pressure.", "A real form can lie above another if it is made at high pressure or temperature. DFT can also misrank two forms, as r²SCAN puts rutile above anatase, and hcp Co above bcc.", "r²SCAN puts Cu's and Ag's filled d levels too high, so such a compound's gap is typically 0.6 to 1.1 eV too narrow, and can close."], "structure": {"cell": {"a": 3.787, "c": 19.266}, "sites": [["Ag", "3a", 0, 0, 0], ["In", "3b", 0, 0, 0.5], ["S", "6c", 0, 0, 0.2442]], "relaxed_in": "r²SCAN", "starting_structure": "a calculated one from the Materials Project"}, "values": {"static_permittivity": 24.7, "electronic_permittivity": 9.45, "ionic_permittivity": 15.2, "refractive_index": 3.07, "principal_refractive_indices": [3.071, 3.071, 3.079], "birefringence": 0.008, "reflectance_below_the_gap": 0.259, "electronic_polarisability_Å3_per_formula_unit": 14.1, "static_permittivity_tensor": [[28.4, 0, 0], [0, 28.4, 0], [0, 0, 17.2]], "electronic_permittivity_tensor": [[9.43, 0, 0], [0, 9.43, 0], [0, 0, 9.48]], "born_charges_e": [{"site": "Ag", "mean": 1.41, "tensor": [[1.38, 0, 0], [0, 1.38, 0], [0, 0, 1.49]]}, {"site": "In", "mean": 3.8, "tensor": [[4.19, 0, 0], [0, 4.19, 0], [0, 0, 3.03]]}, {"site": "S", "mean": -2.61, "tensor": [[-2.78, 0, 0], [0, -2.78, 0], [0, 0, -2.26]]}], "infrared_active_frequencies_cm-1": [62, 106, 163, 232], "permittivity_that_each_adds": [2.98, 1.24, 9.67, 1.34], "other_optical_frequencies_cm-1": [118, 279], "highest_polar_longitudinal_frequency_cm-1": 280}, "measured": ["Measured on AgInS2 (chalcopyrite, I-42d): refractive index 2.5."], "ground_state": {"method": "r²SCAN", "program": "dft", "energy_above_hull_meV_per_atom": 44, "magnetic_order": "none"}, "notes_on_the_results": {"notes": ["Of the 15.2 that the ions add to the mean permittivity, 9.67 comes from the vibration at 163 cm⁻¹ (kinetic energy 64% S and 36% In), 2.98 from that at 62 cm⁻¹ (62% Ag, 24% In and 13% S) and 1.34 from that at 232 cm⁻¹ (56% S and 43% In). The polar vibrations' mean frequency, weighted by what each adds and taken over inverse squares, is 109 cm⁻¹.", "The lowest optical vibration's kinetic energy is 62% Ag, 24% In and 13% S, and the highest one's 100% S.", "The structure's symmetry forbids piezoelectricity.", "The remaining notes are on the crystal's structure and ground state.", "The crystal lies 44 meV per atom above another structure of this formula, a measured one (COD 1509402) in space group I-42d."]}, "run_times": {"this_property": ["r²SCAN DFPT Γ-point phonons, permittivity and Born charges with their ground state (4 atoms, 500 k-points, 2,048-point k-mesh for the field's response in a reduced basis): 2.2 min on 16 vCPUs (Intel Xeon)."]}}